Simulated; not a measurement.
{"formula": "Li2(UO2)3(P2O7)2", "space_group": "P-1", "property": "electric field gradients and quadrupole couplings", "method": {"name": "r²SCAN", "program": "dft", "known_error": "In our tests on 74 crystals, 83 quadrupole couplings of various elements lay typically 10% from the measured ones, and within 25% four times in five, though small ones can be far off."}, "notes": ["The gradients are for atoms at rest. Vzz is the tensor's principal value of largest size. A coupling is the size of eQVzz/h, for the isotope's tabulated quadrupole moment Q (Stone, IAEA, INDC(NDS)-0833, 2021). A site's number counts its element's sites in the structure's order. The gradients are calculated with harder PAW data than usual, which can change the gradients at elements other than U by about a tenth.", "Spin–orbit coupling is left out, which can move the gradients at and beside U. In our tests it moved some heavy elements' by next to nothing, and Bi's in Bi₂Se₃ by over half.", "The remaining notes are on the crystal's structure and ground state.", "Where empty 5f levels set the gap, that in r²SCAN can be far narrower than a hybrid functional's, and we haven't tested it against measurement.", "With spin–orbit coupling a gap in r²SCAN is usually too narrow, so it needn't be nearer the real one than the gap without."], "caution": "Some of these results are doubtful; see the notes after them.", "values": {"sites": {"Li": {"Vzz_1e21_V_per_m2": 0.063, "asymmetry": 0.65, "isotope": "7Li", "quadrupole_coupling_size_MHz": 0.061, "highest_NQR_line_MHz": 0.033}, "U1": {"Vzz_1e21_V_per_m2": 96.2, "asymmetry": 0.08, "Vzz_axis": "towards a neighbouring O"}, "U2": {"Vzz_1e21_V_per_m2": 91.2, "asymmetry": 0.29, "Vzz_axis": "towards a neighbouring O"}, "P1": {"Vzz_1e21_V_per_m2": 4.95, "asymmetry": 0.63}, "P2": {"Vzz_1e21_V_per_m2": 5.09, "asymmetry": 0.25}, "O1": {"Vzz_1e21_V_per_m2": 8.53, "asymmetry": 0.62, "isotope": "17O", "quadrupole_coupling_size_MHz": 5.28, "highest_NQR_line_MHz": 1.49}, "O2": {"Vzz_1e21_V_per_m2": 0.75, "asymmetry": 0.94, "isotope": "17O", "quadrupole_coupling_size_MHz": 0.466, "highest_NQR_line_MHz": 0.124}, "O3": {"Vzz_1e21_V_per_m2": 8.97, "asymmetry": 0.36, "isotope": "17O", "quadrupole_coupling_size_MHz": 5.55, "highest_NQR_line_MHz": 1.63}, "O4": {"Vzz_1e21_V_per_m2": 7.76, "asymmetry": 0.51, "isotope": "17O", "quadrupole_coupling_size_MHz": 4.81, "highest_NQR_line_MHz": 1.38}, "O5": {"Vzz_1e21_V_per_m2": 1.03, "asymmetry": 0.49, "isotope": "17O", "quadrupole_coupling_size_MHz": 0.637, "highest_NQR_line_MHz": 0.183}, "O6": {"Vzz_1e21_V_per_m2": 8.75, "asymmetry": 0.15, "isotope": "17O", "quadrupole_coupling_size_MHz": 5.42, "highest_NQR_line_MHz": 1.62}, "O7": {"Vzz_1e21_V_per_m2": 13.5, "asymmetry": 0.41, "isotope": "17O", "quadrupole_coupling_size_MHz": 8.37, "highest_NQR_line_MHz": 2.43}, "O8": {"Vzz_1e21_V_per_m2": 8.77, "asymmetry": 0.37, "isotope": "17O", "quadrupole_coupling_size_MHz": 5.43, "highest_NQR_line_MHz": 1.59}, "O9": {"Vzz_1e21_V_per_m2": 8.49, "asymmetry": 0.08, "isotope": "17O", "quadrupole_coupling_size_MHz": 5.25, "highest_NQR_line_MHz": 1.57}, "O10": {"Vzz_1e21_V_per_m2": 0.63, "asymmetry": 0.41, "isotope": "17O", "quadrupole_coupling_size_MHz": 0.387, "highest_NQR_line_MHz": 0.113}}}, "structure": {"cell": {"a": 5.339, "b": 6.741, "c": 12.587, "alpha": 95.19, "beta": 99.17, "gamma": 110.84}, "sites": [["Li", "2i", 0.3853, 0.4304, 0.1888], ["U", "1a", 0, 0, 0], ["U", "2i", 0.1165, 0.6549, 0.3689], ["P", "2i", 0.0087, 0.1692, 0.3567], ["P", "2i", 0.4792, 0.0776, 0.8142], ["O", "2i", 0.0145, 0.3112, 0.4598], ["O", "2i", 0.0623, 0.2754, 0.0468], ["O", "2i", 0.1125, 0.992, 0.3726], ["O", "2i", 0.1537, 0.3271, 0.2869], ["O", "2i", 0.2266, 0.4509, 0.7104], ["O", "2i", 0.2831, 0.1201, 0.8795], ["O", "2i", 0.3094, 0.9365, 0.6991], ["O", "2i", 0.3194, 0.7176, 0.2122], ["O", "2i", 0.3769, 0.0586, 0.1324], ["O", "2i", 0.4534, 0.7471, 0.445]], "relaxed_in": "r²SCAN", "starting_structure": "a calculated one from the Materials Project"}, "ground_state": {"method": "r²SCAN", "program": "dft", "energy_above_hull_meV_per_atom": 0, "magnetic_order": "none"}, "notes_on_the_results": {"notes": ["Where the asymmetry is near 1, Vzz's sign and axis say little."]}, "run_times": {"this_property": ["r²SCAN single point with electric field gradients (29 atoms, 112 k-points, 800 eV cutoff): 77 s on 16 vCPUs (AMD EPYC)."]}}